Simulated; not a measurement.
{"formula": "YSc", "space_group": "Cm", "property": "electric field gradients and quadrupole couplings", "method": {"name": "r²SCAN", "program": "dft", "known_error": "In our tests on 74 crystals, none a known magnet or with a U, 83 quadrupole couplings lay typically 10% from the measured ones, but small ones can be far off, and in four salts with nearly degenerate d orbitals Fe's Mössbauer splittings were mostly 1.6 to 3 times too large."}, "notes": ["The gradients are for atoms at rest. Vzz is the tensor's principal value of largest size. A coupling is the size of eQVzz/h, for the isotope's tabulated quadrupole moment Q (Stone, IAEA, INDC(NDS)-0833, 2021). A site's number counts its element's sites in the structure's order.", "The gradients are those of the magnetic state, whose order, uneven filling of the orbitals or slight distortion can give a site a gradient or an asymmetry that the structure's symmetry forbids. Where it makes a site's atoms differ, the largest is given. An NQR line leaves out the hyperfine field of that order, which would split it.", "The remaining notes are on the crystal's structure and ground state.", "r²SCAN can give a metal moments that are too large, or that the real one lacks, and can choose the wrong order."], "caution": "Some of these results are doubtful; see the notes after them.", "structure": {"cell": {"a": 12.558, "b": 3.5, "c": 8.198, "beta": 104.33}, "sites": [["Y", "2a", 0, 0, 0], ["Y", "2a", 0.0482, 0, 0.6092], ["Y", "2a", 0.369, 0, 0.2786], ["Sc", "2a", 0.3162, 0, 0.6701], ["Sc", "2a", 0.6569, 0, 0.3402], ["Sc", "2a", 0.7188, 0, 0.9407]], "relaxed_in": "r²SCAN", "starting_structure": "a calculated one from the Alexandria database"}, "values": {"sites": {"Y1": {"Vzz_1e21_V_per_m2": -1.5, "asymmetry": 0.1}, "Y2": {"Vzz_1e21_V_per_m2": -2.24, "asymmetry": 0.73}, "Y3": {"Vzz_1e21_V_per_m2": 1.28, "asymmetry": 0.38}, "Sc1": {"Vzz_1e21_V_per_m2": 1.1, "asymmetry": 0.93, "Vzz_axis": "at 29° to its shortest bond (to Y)", "isotope": "45Sc", "quadrupole_coupling_size_MHz": 5.87, "highest_NQR_line_MHz": 1.14}, "Sc2": {"Vzz_1e21_V_per_m2": 1.76, "asymmetry": 0.72, "Vzz_axis": "at 32° to its shortest bond (to Y)", "isotope": "45Sc", "quadrupole_coupling_size_MHz": 9.39, "highest_NQR_line_MHz": 1.9}, "Sc3": {"Vzz_1e21_V_per_m2": 1.88, "asymmetry": 0.63, "Vzz_axis": "at 53° to its shortest bond (to Sc)", "isotope": "45Sc", "quadrupole_coupling_size_MHz": 10.0, "highest_NQR_line_MHz": 2.06}}}, "ground_state": {"method": "r²SCAN", "program": "dft", "energy_above_hull_meV_per_atom": 42, "magnetic_order": "antiferromagnetic", "kind_of_order_is_decided_in_this_method": false}, "notes_on_the_results": {"notes": ["At Y1, Y2 and Y3, a coarser mesh of k-points may change the gradient by up to a quarter, or by 0.04 × 10²¹ V/m² where it is small.", "Where the asymmetry is near 1, Vzz's sign and axis say little.", "The remaining notes are on the crystal's structure and ground state.", "Another structure of this formula, one from Alexandria in space group Pmma, lies 11 meV per atom below the crystal.", "The magnetic order is undecided, since the lowest states are too close to rank with confidence."]}, "run_times": {"this_property": ["r²SCAN single point with electric field gradients, 2 runs (12 atoms, spin-polarised): 4.7 min (240 k-points) and 8.4 min (540 k-points) on 16 vCPUs (Intel Xeon)."]}}